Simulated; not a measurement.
{"material": "amorphous In₃₄Zn₃₄Ga₃₂ oxide", "family": "amorphous oxide semiconductors", "design": {"base": "Zn", "second": "Ga", "second_percent": 32, "third": "In", "third_percent": 34, "fourth": null, "fourth_percent": 0}, "nominal_atomic_percent": {"Ga": 13.73, "In": 14.59, "O": 57.08, "Zn": 14.59}, "method": "The learned potential PET-MAD-S 1.6 cooled 6 melts of about 99 atoms (starting temperature 2900 to 3700 K) at 64 to 81 K/ps, with its pressure corrected to DFT's, to 45% of their starting temperature, and then to 300 K in a few ps. r²SCAN+rVV10 then relaxed each glass's atoms and volume at 0 K. Springs kept the hot anions from pairing. So fast a quench leaves more disorder than a real glass has, and the composition may really crystallise or unmix. VASP then calculated the cells in r²SCAN+rVV10 at one k-point, without spin. A cell counts as relaxed if no force is over 0.15 eV/Å. A learned potential proposes how the ions follow a strain or a field, and directions in which it slides are pinned. That can leave one cell's modulus a fifth too high. The moduli are Voigt's averages, an upper bound. Neighbours are counted within 1.32 times the cation's usual distance to its three nearest anions, and their means are over the cations. The mean bond length averages each kind of bond's median. The formation energy is from the elements' crystals and molecules, whose runs had their own cutoff and k-meshes, with no correction. The electrons' responses are plain r²SCAN's. ε∞ is from our DFT code, by perturbation theory on a 3×3×3 mesh, with the cells as VASP had relaxed them. The ions' part of κ is VASP's, with Born charges from a finite field at one k-point. The spectrum is VASP's, of independent electrons on a 3×3×3 mesh, with the empty bands raised by HSE06's shift. Tauc's line is fitted where α is 30,000 to 200,000 per cm, and no gap is given where it ends well below the cells' lowest transitions. The index is at 633 nm, from our DFT code's ε∞, with that spectrum's dispersion.", "check_against_measurements": {"summary": "Against measurements on dense films and bulk glasses of oxides and oxynitrides, this method's mean error, and its root-mean-square error in a change, were: density 1% low and 5% (45 cases); Young's modulus 18% low and 21% (29 cases); index 1% high and 3% (34 cases); dielectric constant κ 3% low and 37% (76 cases); Tauc gap 13% low and 23% (31 cases, and 1 with no value). Over amorphous materials of all sorts, they were 1% high and 2% for 50 bond lengths, and 1% high and 13% for 53 coordination numbers. No formation energy or thermal conductivity was compared. Those cases had ε∞ from VASP's finite field at one k-point, so the index and κ with our DFT code's ε∞ haven't been compared with measurements.", "properties": {"density": {"bar": "met", "least_change_taken_as_resolved": "12%"}, "Young's modulus": {"bar": "missed, with an error in a change of 21% (23% among films), against a bar of 11% and 64% for predicting no change", "least_change_taken_as_resolved": "26%"}, "refractive index": {"bar": "missed, with an error in a change of 4.1% among films, against a bar of 3.5% and 19% for predicting no change", "least_change_taken_as_resolved": "7%"}, "dielectric constant κ": {"bar": "missed, with an error in a change of 37% (45% among films), against a bar of 15% and 90% for predicting no change", "least_change_taken_as_resolved": "57%"}, "mean bond length": {"bar": "missed, with an error in a change of 2.7% among films, against a bar of 2% and 22% for predicting no change", "least_change_taken_as_resolved": "4%"}, "mean coordination number": {"bar": "missed, with an error in a change of 13% (15% among films), against a bar of 10% and 69% for predicting no change", "least_change_taken_as_resolved": "17%"}}}, "density_g_per_cm3": {"mean": 5.94, "standard_error": 0.041, "cells": 6}, "youngs_modulus_gpa": {"mean": 100.154, "standard_error": 5.071, "cells": 6}, "refractive_index": {"mean": 2.082, "standard_error": 0.008, "cells": 4}, "static_dielectric_constant": {"mean": 14.047, "standard_error": 0.242, "cells": 4}, "mean_coordination": {"mean": 4.812, "standard_error": 0.03, "cells": 6}, "mean_bond_length_angstrom": {"mean": 2.028, "standard_error": 0.001, "cells": 6}, "formation_energy_ev_per_atom": {"mean": -1.781, "standard_error": 0.004, "cells": 6}, "reuss_lower_bound_on_youngs_modulus_gpa": 90.544, "neighbours": {"Ga": {"O": {"number": 4.457, "median_distance_angstrom": 1.884}}, "In": {"O": {"number": 5.563, "median_distance_angstrom": 2.155}}, "O": {"Ga": {"number": 1.065, "median_distance_angstrom": 1.884}, "In": {"number": 1.428, "median_distance_angstrom": 2.155}, "Zn": {"number": 1.127, "median_distance_angstrom": 2.003}}, "Zn": {"O": {"number": 4.391, "median_distance_angstrom": 2.003}}}, "notes_on_the_results": {"remarks": ["HSE06's highest filled and lowest empty levels at Γ, which may be a defect's, lie 2.35, 2.61, 2.27, 2.43 eV apart in the cells. It puts the six levels on each side of the gap 1.20 eV further apart, on average, than r²SCAN does.", "No Tauc gap is given, since the fitted line ends below the cells' lowest transitions.", "The cells' own indices are 2.102, 2.065, 2.082, 2.081, and those cells' mean density is 5.971 g/cm³."]}, "run_times": ["r²SCAN response to a field in our DFT code, 4 runs (98 to 100 atoms): 26 to 28 s each on one H100."]}